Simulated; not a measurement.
{"series": "On YF₃(010) with one added YF₃ unit, one Y atom takes one hfac after another", "what_changes": "their number", "about": "These values are gathered from the members' own records, and the series may have further members that aren't given here. A pair of members is compared in the methods that have both. The methods disagree on it if two put it in opposite orders, each by more than any stated margin, and it's otherwise too close to tell if one is within that margin. Signs are counted likewise. A percentage is null where the mean size is within the margin. Agreement between methods doesn't show that they're right.", "quantities": [{"quantity": "the energy to take up the last ligand from its acid, in eV", "methods_and_checks": ["A model of a step in thermal atomic layer etching. Materials and reagents are varied systematically, so this pair needn't be a known or workable etch. Each value is the energy of its equation's right side less the left, so a large positive one is a very unfavourable step. What isn't in square brackets is a gas. Each gas is the one written molecule, though some would condense or form dimers, as those of Al and Ga do strongly. Plane-wave PAW DFT, with no zero-point terms. Learned potentials proposed the structures, r²SCAN+rVV10 converged them, and any other method is a single point on those. RPBE has no dispersion term, so can put a state that dispersion binds, as it does a large adsorbed molecule, far too high. This sort missed our check against the temperatures at which chlorosilanes and TiCl₄ begin to etch fluoride powders, which tests only an order. Over 17 cases, the energy of an atom's whole removal from one flat face in r²SCAN+rVV10 put 28 of 38 like pairs (74%) in the measured order, where the mark was 75% and chance gives 50%. Those cases rest on seven slabs, and no other ligand or sort of surface was tested. With two or more ligands on the atom, one search alone can miss a far lower form. "], "members": [{"member": "1", "note": "[surface] + Hhfac → [Y with 1 hfac] + HF. hfac is hexafluoroacetylacetonate.", "r²SCAN+rVV10": -0.57, "HSE06-D3(BJ)": -0.56, "rev-vdW-DF2": -0.4, "RPBE": -0.02, "ωB97M-V": -0.62}, {"member": "2", "note": "[Y with 1 hfac] + Hhfac → [Y with 2 hfac] + HF. hfac is hexafluoroacetylacetonate.", "r²SCAN+rVV10": -0.24, "HSE06-D3(BJ)": -0.06, "rev-vdW-DF2": 0.02, "RPBE": 1.3, "ωB97M-V": -0.33}, {"member": "3", "note": "[Y with 2 hfac] + Hhfac → [Y with 3 hfac] + HF. hfac is hexafluoroacetylacetonate.", "r²SCAN+rVV10": -0.32, "HSE06-D3(BJ)": -0.1, "rev-vdW-DF2": -0.02, "RPBE": 1.36, "ωB97M-V": -0.41}], "agreement": {"margin": 0.03, "all methods but RPBE": {"on_each_member's_sign": {"agree": 1, "disagree": 0, "too_close_to_tell": 2}, "on_each_pair's_order": {"agree": 3, "disagree": 0}}, "all methods": {"on_each_member's_sign": {"agree": 0, "disagree": 2, "too_close_to_tell": 1}, "on_each_pair's_order": {"agree": 2, "disagree": 1}}, "HSE06-D3(BJ) against r²SCAN+rVV10": {"on_each_member's_sign": {"agree": 3, "disagree": 0}, "on_each_pair's_order": {"agree": 3, "disagree": 0}, "mean_difference": 0.137, "mean_absolute_difference_as_percent_of_the_mean_size": 36.3, "mean_absolute_difference_in_changes_between_members_as_percent_of_their_mean_size": 63.6}, "rev-vdW-DF2 against r²SCAN+rVV10": {"on_each_member's_sign": {"agree": 1, "disagree": 0, "too_close_to_tell": 2}, "on_each_pair's_order": {"agree": 3, "disagree": 0}, "mean_difference": 0.243, "mean_absolute_difference_as_percent_of_the_mean_size": 64.6, "mean_absolute_difference_in_changes_between_members_as_percent_of_their_mean_size": 39.4}, "ωB97M-V against r²SCAN+rVV10": {"on_each_member's_sign": {"agree": 3, "disagree": 0}, "on_each_pair's_order": {"agree": 3, "disagree": 0}, "mean_difference": -0.0767, "mean_absolute_difference_as_percent_of_the_mean_size": 20.4, "mean_absolute_difference_in_changes_between_members_as_percent_of_their_mean_size": 12.1}, "RPBE against r²SCAN+rVV10": {"on_each_member's_sign": {"agree": 0, "disagree": 2, "too_close_to_tell": 1}, "on_each_pair's_order": {"agree": 2, "disagree": 1}, "mean_difference": 1.26, "mean_absolute_difference_as_percent_of_the_mean_size": 333.6, "mean_absolute_difference_in_changes_between_members_as_percent_of_their_mean_size": 342.4}}}, {"quantity": "the energy for the atom to leave with its ligands, in eV", "methods_and_checks": ["A model of a step in thermal atomic layer etching. Materials and reagents are varied systematically, so this pair needn't be a known or workable etch. Each value is the energy of its equation's right side less the left, so a large positive one is a very unfavourable step. What isn't in square brackets is a gas. Each gas is the one written molecule, though some would condense or form dimers, as those of Al and Ga do strongly. Plane-wave PAW DFT, with no zero-point terms. Learned potentials proposed the structures, r²SCAN+rVV10 converged them, and any other method is a single point on those. RPBE has no dispersion term, so can put a state that dispersion binds, as it does a large adsorbed molecule, far too high. This sort missed our check against the temperatures at which chlorosilanes and TiCl₄ begin to etch fluoride powders, which tests only an order. Over 17 cases, the energy of an atom's whole removal from one flat face in r²SCAN+rVV10 put 28 of 38 like pairs (74%) in the measured order, where the mark was 75% and chance gives 50%. Those cases rest on seven slabs, and no other ligand or sort of surface was tested. With two or more ligands on the atom, one search alone can miss a far lower form. "], "members": [{"member": "1", "note": "[Y with 1 hfac] → [vacancy] + YF₂(hfac).", "r²SCAN+rVV10": 3.26, "HSE06-D3(BJ)": 3.06, "rev-vdW-DF2": 2.67, "RPBE": 1.34, "ωB97M-V": 3.2}, {"member": "2", "note": "[Y with 2 hfac] → [vacancy] + YF(hfac)₂.", "r²SCAN+rVV10": 2.91, "HSE06-D3(BJ)": 2.53, "rev-vdW-DF2": 2.17, "RPBE": -0.26, "ωB97M-V": 2.9}, {"member": "3", "note": "[Y with 3 hfac] → [vacancy] + Y(hfac)₃.", "r²SCAN+rVV10": 2.78, "HSE06-D3(BJ)": 2.18, "rev-vdW-DF2": 1.84, "RPBE": -1.74, "ωB97M-V": 2.78}], "agreement": {"margin": 0.03, "all methods but RPBE": {"on_each_member's_sign": {"agree": 3, "disagree": 0}, "on_each_pair's_order": {"agree": 3, "disagree": 0}}, "all methods": {"on_each_member's_sign": {"agree": 1, "disagree": 2}, "on_each_pair's_order": {"agree": 3, "disagree": 0}}, "HSE06-D3(BJ) against r²SCAN+rVV10": {"on_each_member's_sign": {"agree": 3, "disagree": 0}, "on_each_pair's_order": {"agree": 3, "disagree": 0}, "mean_difference": -0.393, "mean_absolute_difference_as_percent_of_the_mean_size": 13.2, "mean_absolute_difference_in_changes_between_members_as_percent_of_their_mean_size": 83.3}, "rev-vdW-DF2 against r²SCAN+rVV10": {"on_each_member's_sign": {"agree": 3, "disagree": 0}, "on_each_pair's_order": {"agree": 3, "disagree": 0}, "mean_difference": -0.757, "mean_absolute_difference_as_percent_of_the_mean_size": 25.4, "mean_absolute_difference_in_changes_between_members_as_percent_of_their_mean_size": 72.9}, "ωB97M-V against r²SCAN+rVV10": {"on_each_member's_sign": {"agree": 3, "disagree": 0}, "on_each_pair's_order": {"agree": 3, "disagree": 0}, "mean_difference": -0.0233, "mean_absolute_difference_as_percent_of_the_mean_size": 0.8, "mean_absolute_difference_in_changes_between_members_as_percent_of_their_mean_size": 12.5}, "RPBE against r²SCAN+rVV10": {"on_each_member's_sign": {"agree": 1, "disagree": 2}, "on_each_pair's_order": {"agree": 3, "disagree": 0}, "mean_difference": -3.2, "mean_absolute_difference_as_percent_of_the_mean_size": 107.4, "mean_absolute_difference_in_changes_between_members_as_percent_of_their_mean_size": 541.7}}}, {"quantity": "the energy of the whole removal from this site, in eV", "methods_and_checks": ["A model of a step in thermal atomic layer etching. Materials and reagents are varied systematically, so this pair needn't be a known or workable etch. Each value is the energy of its equation's right side less the left, so a large positive one is a very unfavourable step. What isn't in square brackets is a gas. Each gas is the one written molecule, though some would condense or form dimers, as those of Al and Ga do strongly. Plane-wave PAW DFT, with no zero-point terms. Learned potentials proposed the structures, r²SCAN+rVV10 converged them, and any other method is a single point on those. RPBE has no dispersion term, so can put a state that dispersion binds, as it does a large adsorbed molecule, far too high. This sort missed our check against the temperatures at which chlorosilanes and TiCl₄ begin to etch fluoride powders, which tests only an order. Over 17 cases, the energy of an atom's whole removal from one flat face in r²SCAN+rVV10 put 28 of 38 like pairs (74%) in the measured order, where the mark was 75% and chance gives 50%. Those cases rest on seven slabs, and no other ligand or sort of surface was tested. With two or more ligands on the atom, one search alone can miss a far lower form. "], "members": [{"member": "1", "note": "[surface] + Hhfac → [vacancy] + YF₂(hfac) + HF.", "r²SCAN+rVV10": 2.68, "HSE06-D3(BJ)": 2.5, "rev-vdW-DF2": 2.27, "RPBE": 1.32, "ωB97M-V": 2.57}, {"member": "2", "note": "[surface] + 2 Hhfac → [vacancy] + YF(hfac)₂ + 2 HF.", "r²SCAN+rVV10": 2.1, "HSE06-D3(BJ)": 1.91, "rev-vdW-DF2": 1.79, "RPBE": 1.01, "ωB97M-V": 1.94}, {"member": "3", "note": "[surface] + 3 Hhfac → [vacancy] + Y(hfac)₃ + 3 HF.", "r²SCAN+rVV10": 1.65, "HSE06-D3(BJ)": 1.45, "rev-vdW-DF2": 1.44, "RPBE": 0.89, "ωB97M-V": 1.41}], "agreement": {"margin": 0.03, "all methods but RPBE": {"on_each_member's_sign": {"agree": 3, "disagree": 0}, "on_each_pair's_order": {"agree": 3, "disagree": 0}}, "all methods": {"on_each_member's_sign": {"agree": 3, "disagree": 0}, "on_each_pair's_order": {"agree": 3, "disagree": 0}}, "HSE06-D3(BJ) against r²SCAN+rVV10": {"on_each_member's_sign": {"agree": 3, "disagree": 0}, "on_each_pair's_order": {"agree": 3, "disagree": 0}, "mean_difference": -0.19, "mean_absolute_difference_as_percent_of_the_mean_size": 8.9, "mean_absolute_difference_in_changes_between_members_as_percent_of_their_mean_size": 1.9}, "rev-vdW-DF2 against r²SCAN+rVV10": {"on_each_member's_sign": {"agree": 3, "disagree": 0}, "on_each_pair's_order": {"agree": 3, "disagree": 0}, "mean_difference": -0.31, "mean_absolute_difference_as_percent_of_the_mean_size": 14.5, "mean_absolute_difference_in_changes_between_members_as_percent_of_their_mean_size": 19.4}, "ωB97M-V against r²SCAN+rVV10": {"on_each_member's_sign": {"agree": 3, "disagree": 0}, "on_each_pair's_order": {"agree": 3, "disagree": 0}, "mean_difference": -0.17, "mean_absolute_difference_as_percent_of_the_mean_size": 7.9, "mean_absolute_difference_in_changes_between_members_as_percent_of_their_mean_size": 12.6}, "RPBE against r²SCAN+rVV10": {"on_each_member's_sign": {"agree": 3, "disagree": 0}, "on_each_pair's_order": {"agree": 3, "disagree": 0}, "mean_difference": -1.07, "mean_absolute_difference_as_percent_of_the_mean_size": 49.9, "mean_absolute_difference_in_changes_between_members_as_percent_of_their_mean_size": 58.3}}}, {"quantity": "the energy of the whole removal from the bulk crystal, in eV", "methods_and_checks": ["A model of a step in thermal atomic layer etching. Materials and reagents are varied systematically, so this pair needn't be a known or workable etch. Each value is the energy of its equation's right side less the left, so a large positive one is a very unfavourable step. What isn't in square brackets is a gas. Each gas is the one written molecule, though some would condense or form dimers, as those of Al and Ga do strongly. Plane-wave PAW DFT, with no zero-point terms. Learned potentials proposed the structures, r²SCAN+rVV10 converged them, and any other method is a single point on those. RPBE has no dispersion term, so can put a state that dispersion binds, as it does a large adsorbed molecule, far too high. This sort missed our check against the temperatures at which chlorosilanes and TiCl₄ begin to etch fluoride powders, which tests only an order. Over 17 cases, the energy of an atom's whole removal from one flat face in r²SCAN+rVV10 put 28 of 38 like pairs (74%) in the measured order, where the mark was 75% and chance gives 50%. Those cases rest on seven slabs, and no other ligand or sort of surface was tested. With two or more ligands on the atom, one search alone can miss a far lower form. "], "members": [{"member": "1", "note": "[Y's share of the crystal] + Hhfac → YF₂(hfac) + HF.", "r²SCAN+rVV10": 4.01, "HSE06-D3(BJ)": 3.67, "rev-vdW-DF2": 3.39, "RPBE": 2.02, "ωB97M-V": 3.98}, {"member": "2", "note": "[Y's share of the crystal] + 2 Hhfac → YF(hfac)₂ + 2 HF.", "r²SCAN+rVV10": 3.42, "HSE06-D3(BJ)": 3.08, "rev-vdW-DF2": 2.91, "RPBE": 1.72, "ωB97M-V": 3.35}, {"member": "3", "note": "[Y's share of the crystal] + 3 Hhfac → Y(hfac)₃ + 3 HF.", "r²SCAN+rVV10": 2.98, "HSE06-D3(BJ)": 2.62, "rev-vdW-DF2": 2.56, "RPBE": 1.6, "ωB97M-V": 2.82}], "agreement": {"margin": 0.03, "all methods but RPBE": {"on_each_member's_sign": {"agree": 3, "disagree": 0}, "on_each_pair's_order": {"agree": 3, "disagree": 0}}, "all methods": {"on_each_member's_sign": {"agree": 3, "disagree": 0}, "on_each_pair's_order": {"agree": 3, "disagree": 0}}, "HSE06-D3(BJ) against r²SCAN+rVV10": {"on_each_member's_sign": {"agree": 3, "disagree": 0}, "on_each_pair's_order": {"agree": 3, "disagree": 0}, "mean_difference": -0.347, "mean_absolute_difference_as_percent_of_the_mean_size": 10.0, "mean_absolute_difference_in_changes_between_members_as_percent_of_their_mean_size": 1.9}, "rev-vdW-DF2 against r²SCAN+rVV10": {"on_each_member's_sign": {"agree": 3, "disagree": 0}, "on_each_pair's_order": {"agree": 3, "disagree": 0}, "mean_difference": -0.517, "mean_absolute_difference_as_percent_of_the_mean_size": 14.9, "mean_absolute_difference_in_changes_between_members_as_percent_of_their_mean_size": 19.4}, "ωB97M-V against r²SCAN+rVV10": {"on_each_member's_sign": {"agree": 3, "disagree": 0}, "on_each_pair's_order": {"agree": 3, "disagree": 0}, "mean_difference": -0.0867, "mean_absolute_difference_as_percent_of_the_mean_size": 2.5, "mean_absolute_difference_in_changes_between_members_as_percent_of_their_mean_size": 12.6}, "RPBE against r²SCAN+rVV10": {"on_each_member's_sign": {"agree": 3, "disagree": 0}, "on_each_pair's_order": {"agree": 3, "disagree": 0}, "mean_difference": -1.69, "mean_absolute_difference_as_percent_of_the_mean_size": 48.7, "mean_absolute_difference_in_changes_between_members_as_percent_of_their_mean_size": 59.2}}}]}